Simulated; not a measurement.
{"formula": "Cu2InAlSe2S2", "space_group": "C2", "property": "electric field gradients and quadrupole couplings", "method": {"name": "r²SCAN", "program": "dft", "known_error": "In our tests on 74 crystals, 83 quadrupole couplings of various elements lay typically 10% from the measured ones, and within 25% four times in five, though small ones can be far off."}, "notes": ["The gradients are for atoms at rest. Vzz is the tensor's principal value of largest size. A coupling is the size of eQVzz/h, for the isotope's tabulated quadrupole moment Q (Stone, IAEA, INDC(NDS)-0833, 2021). A site's number counts its element's sites in the structure's order.", "Spin–orbit coupling is left out, which can move the gradients at and beside In. In our tests it moved some heavy elements' by next to nothing, and Bi's in Bi₂Se₃ by over half.", "The remaining notes are on the crystal's structure and ground state.", "r²SCAN puts Cu's and Ag's filled d levels too high, so such a compound's gap is typically 0.6 to 1.1 eV too narrow, and can close."], "caution": "Some of these results are doubtful; see the notes after them.", "values": {"sites": {"Cu1": {"Vzz_1e21_V_per_m2": 1.92, "asymmetry": 0.62, "Vzz_axis": "at 86° to its shortest bond (to S)", "isotope": "63Cu", "quadrupole_coupling_size_MHz": 10.2, "highest_NQR_line_MHz": 5.42}, "Cu2": {"Vzz_1e21_V_per_m2": -1.73, "asymmetry": 0.58, "Vzz_axis": "along a", "isotope": "63Cu", "quadrupole_coupling_size_MHz": 9.18, "highest_NQR_line_MHz": 4.84}, "In": {"Vzz_1e21_V_per_m2": 2.26, "asymmetry": 0.25, "isotope": "115In", "quadrupole_coupling_size_MHz": 42.1, "highest_NQR_line_MHz": 6.98}, "Al": {"Vzz_1e21_V_per_m2": -0.34, "asymmetry": 0.02, "isotope": "27Al", "quadrupole_coupling_size_MHz": 1.19, "highest_NQR_line_MHz": 0.357}, "Se": {"Vzz_1e21_V_per_m2": 12.9, "asymmetry": 0.93}, "S": {"Vzz_1e21_V_per_m2": -5.55, "asymmetry": 0.79, "isotope": "33S", "quadrupole_coupling_size_MHz": 9.31, "highest_NQR_line_MHz": 5.11}}}, "structure": {"cell": {"a": 7.822, "b": 11.093, "c": 5.544, "beta": 134.79}, "sites": [["Cu", "2a", 0, 0, 0], ["Cu", "2b", 0, 0.7211, 0.5], ["In", "2a", 0, 0.4867, 0], ["Al", "2b", 0, 0.2293, 0.5], ["Se", "4c", 0.2315, 0.8518, 0.9993], ["S", "4c", 0.2331, 0.1162, 0.478]], "relaxed_in": "r²SCAN", "starting_structure": "a calculated one from the Open Quantum Materials Database"}, "ground_state": {"method": "r²SCAN", "program": "dft", "energy_above_hull_meV_per_atom": 45, "magnetic_order": "none"}, "notes_on_the_results": {"notes": ["By Löwdin's projections, Cu1's d orbitals hold 9.83 electrons, and dxy + dx²−y² − (dxz + dyz)/2 − dz² is −0.02, with z along the axis of Vzz; Cu2's d orbitals hold 9.84 electrons, and dxy + dx²−y² − (dxz + dyz)/2 − dz² is +0.01, with z along the axis of Vzz. These counts move charge from anions to cations, so they compare only between sites with like neighbours, and to about 0.03 electron. A positive imbalance makes Vzz more positive, but uneven p orbitals, which aren't counted, often outweigh it.", "Where the asymmetry is near 1, Vzz's sign and axis say little."]}, "run_times": {"this_property": ["r²SCAN single point with electric field gradients (8 atoms, 245 k-points): 16 s on 4 vCPUs (AMD EPYC).", "r²SCAN single point (8 atoms, 245 k-points): 19 s on 4 vCPUs (AMD EPYC).", "Together these used 2.3 vCPU-minutes."]}}